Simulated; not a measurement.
{"formula": "KAsOF4", "space_group": "P2_1/c", "property": "electric field gradients and quadrupole couplings", "method": {"name": "r²SCAN", "program": "dft", "known_error": "In our tests on 74 crystals, 83 quadrupole couplings of various elements lay typically 10% from the measured ones, and within 25% four times in five, though small ones can be far off."}, "notes": ["The gradients are for atoms at rest. Vzz is the tensor's principal value of largest size. A coupling is the size of eQVzz/h, for the isotope's tabulated quadrupole moment Q (Stone, IAEA, INDC(NDS)-0833, 2021). A site's number counts its element's sites in the structure's order.", "The remaining notes are on the crystal's structure and ground state.", "The gap of a halide in r²SCAN is typically 25 to 35% too narrow, by our tests."], "caution": "Some of these results are doubtful; see the notes after them.", "structure": {"cell": {"a": 5.148, "b": 5.732, "c": 14.287, "beta": 109.79}, "sites": [["K", "4e", 0.1566, 0.1315, 0.1504], ["As", "4e", 0.4808, 0.1207, 0.418], ["O", "4e", 0.3111, 0.1112, 0.5088], ["F", "4e", 0.2455, 0.5789, 0.8367], ["F", "4e", 0.2845, 0.6585, 0.52], ["F", "4e", 0.2681, 0.157, 0.8481], ["F", "4e", 0.3426, 0.6116, 0.1684]], "relaxed_in": "r²SCAN", "starting_structure": "a measured one from the Crystallography Open Database"}, "values": {"sites": {"K": {"Vzz_1e21_V_per_m2": -0.7, "asymmetry": 0.57, "isotope": "39K", "quadrupole_coupling_size_MHz": 1.02, "highest_NQR_line_MHz": 0.536}, "As": {"Vzz_1e21_V_per_m2": 5.88, "asymmetry": 0.41, "Vzz_axis": "towards a neighbouring F", "isotope": "75As", "quadrupole_coupling_size_MHz": 44.2, "highest_NQR_line_MHz": 22.7}, "O": {"Vzz_1e21_V_per_m2": -13.2, "asymmetry": 0.89, "isotope": "17O", "quadrupole_coupling_size_MHz": 8.2, "highest_NQR_line_MHz": 2.21}, "F1": {"Vzz_1e21_V_per_m2": 17.8, "asymmetry": 0.03}, "F2": {"Vzz_1e21_V_per_m2": 18.5, "asymmetry": 0.07}, "F3": {"Vzz_1e21_V_per_m2": 18.8, "asymmetry": 0.09}, "F4": {"Vzz_1e21_V_per_m2": 18.2, "asymmetry": 0.09}}}, "ground_state": {"method": "r²SCAN", "program": "dft", "energy_above_hull_meV_per_atom": 0, "magnetic_order": "none"}, "notes_on_the_results": {"notes": ["By Löwdin's projections, As's p orbital along the axis of Vzz holds 0.58 electrons, and the two across it 0.61 each on average. These counts move charge from anions to cations, so they compare only between sites with like neighbours, and to about 0.03 electron. In our tests an imbalance of under 0.2 electron followed the gradient poorly.", "Where the asymmetry is near 1, Vzz's sign and axis say little."]}, "run_times": {"this_property": ["r²SCAN single point with electric field gradients (28 atoms, 100 k-points): 10 s on 16 vCPUs (AMD EPYC).", "r²SCAN single point (28 atoms, 100 k-points): 20 s on 16 vCPUs (AMD EPYC).", "Together these used 8.0 vCPU-minutes."]}}